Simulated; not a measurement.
{"formula": "RbMnNpS4", "space_group": "P2_1/m", "property": "Mössbauer parameters", "of": {"nucleus": "237Np"}, "method": {"name": "r²SCAN+rVV10", "program": "dft", "known_error": "In our tests its isomer shifts missed 6 measured ones by 6 mm/s on average, of a range of 92."}, "notes": ["The parameters are for atoms at rest. They are calculated with harder PAW data than usual. Velocities are for the γ ray of 59.54 keV. The coupling is eQVzz, for the ground level's tabulated quadrupole moment Q of +3886 mb (Stone, IAEA, INDC(NDS)-0833, 2021).", "The isomer shift is against NpAl₂, from the density at the nucleus by a straight line that is fitted to the measured shifts of 6 sites. So few sites, of which only one is in a metal, make the known error itself unsure. The one of Np(VI) was missed by 16 mm/s when it was left out of the fit. We haven't compared this nucleus's calculated couplings with measured ones.", "Spin–orbit coupling is left out, which can move the gradients at and beside Np. In our tests it moved some heavy elements' by next to nothing, and Bi's in Bi₂Se₃ by over half.", "The gradients are those of the magnetic state, whose order, uneven filling of the orbitals or slight distortion can give a site a gradient or an asymmetry that the structure's symmetry forbids.", "The remaining notes are on the crystal's structure and ground state.", "A partly filled 5f shell has several states in r²SCAN, and a calculation can end in one that is up to 0.1 eV per atom above the lowest, with another gap and another ranking of the magnetic orders.", "The ground state's moments on neptunium are the spins alone, without the orbital moments that spin–orbit coupling brings. The real moments on neptunium, and their order, may be quite different, or they may vanish.", "r²SCAN puts the filled 5f levels of neptunium too high and the empty ones too low, which can close a gap, and then makes its magnetic order unreliable.", "r²SCAN+rVV10 can give a metal moments that are too large, or that the real one lacks, and can choose the wrong order."], "caution": "The crystal's structure or ground state is in some doubt; see the notes after the results.", "structure": {"cell": {"a": 6.425, "b": 6.272, "c": 9.091, "beta": 109.48}, "sites": [["Rb", "2e", 0.2396, 0.25, 0.4426], ["Mn", "2e", 0.7213, 0.25, 0.8259], ["Np", "2e", 0.2645, 0.25, 0.9495], ["S", "2e", 0.9273, 0.25, 0.6724], ["S", "2e", 0.9297, 0.25, 0.0759], ["S", "4f", 0.4757, 0.5094, 0.793]], "relaxed_in": "r²SCAN+rVV10", "starting_structure": "a calculated one from the Alexandria database"}, "values": {"sites": {"Np": {"isomer_shift_mm_per_s": 7, "quadrupole_coupling_mm_per_s": null}}}, "ground_state": {"method": "r²SCAN+rVV10", "program": "dft", "energy_above_hull_meV_per_atom": 84, "magnetic_order": "ferromagnetic", "kind_of_order_is_decided_in_this_method": false}, "notes_on_the_results": {"notes": ["At Np the calculation gives a quadrupole coupling eQVzz of +50.74 mm/s, from Vzz = +25.9 along b and η = 0.72, with Vzz in 10²¹ V/m².", "No quadrupole coupling is given as a value, since the f shell may be partly filled, and this calculation can't be relied on for which of its orbitals are filled.", "No hyperfine field is given, since at Np it usually comes mostly from the 5f electrons' orbital moment, which needs spin–orbit coupling.", "The remaining notes are on the crystal's structure and ground state.", "The magnetic order is undecided, since the lowest states are too close to rank with confidence.", "The ground state's bands, in r²SCAN+rVV10, touch or overlap only slightly, and that functional can close a real gap."]}, "run_times": {"this_property": ["r²SCAN+rVV10 single point with electric field gradients, 2 runs (14 atoms, spin-polarised, 800 eV cutoff): 6.4 min (270 k-points) and 12 min (540 k-points) on 16 vCPUs (Intel Xeon)."]}}